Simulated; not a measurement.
{"title": "A matched pair for the selective deposition of Mo: Mo(CO)₆, with SiMe₂(nBu)(NMe₂) as the inhibitor, on TiN(100) and on SiO₂", "precursor": "Mo(CO)₆ [hexacarbonylmolybdenum]", "inhibitor": "SiMe₂(nBu)(NMe₂) [butyl(dimethylamino)dimethylsilane]", "co-reactant": "H₂ [hydrogen]", "series": ["Selective deposition: each precursor, after SiMe₂(nBu)(NMe₂) [butyl(dimethylamino)dimethylsilane], on two surfaces. The first is bare TiN(100), and the second is amorphous SiO₂ with 4.1 OH per nm²", "Selective deposition: Mo(CO)₆ [hexacarbonylmolybdenum], after each inhibitor, on two surfaces. The first is bare TiN(100), and the second is amorphous SiO₂ with 4.1 OH per nm²"], "method": "Plane-wave PAW DFT, on periodic slabs. Learned potentials quenched any glass and proposed the poses and paths, and r²SCAN+rVV10 refined the lowest, so it gives the structures, bond lengths and charges. The other functionals' energies are single points on those structures, with hybrids only where the slab has a gap. A lower pose or path may exist, and only a few sorts of first reaction were searched. On a layer those were up to three sorts at what is left of the surface, and one attack on the inhibitor.", "known_errors": "Such calculations failed our test of whether they predict a measured selectivity. A kinetic rule, which we fixed beforehand, turned their energies into a call of growth on one surface, on the other, or with no selectivity. It was right for 22 of 50 published cases (44%), where always saying “no selectivity” is right for 25. Of the 25 selective cases it got 6 and had 3 backwards, and it called 9 of the other 25 selective. Where all the functionals agreed it was right for 19 of 38. On 24 further cases it got 11, as does that same guess. This tests the slabs, the energies and that rule together, and says nothing of any one energy's accuracy. The simpler comparisons of rates that are given here weren't tested themselves, and neither they nor the methods' agreement should be read as a forecast of whether or where a film grows. Each surface is one small, ideal patch, which is taken to stay as it is. A rate is that of the most reactive site that was found, however scarce, so a face with few such sites can seem as reactive as one with many. Steps, grain boundaries, dirt, later reactions, the precursor's decomposition in the gas and the growth of nuclei are left out, so a ratio of first steps' rates isn't a film's selectivity. This method's transition states missed our check against measurements: r²SCAN+rVV10 put 18 of 19, mostly of small molecules on silicon and metals, lower against the gas than experiments do, and was off by 0.38 eV on average (76% of their mean size, or 3.7 decades in a rate at 250 °C), and rev-vdW-DF2 by 0.30 eV (59%). A second check judged r²SCAN+rVV10's mean errors by pass marks that we fixed beforehand. Its measurements are mostly of small molecules, and its desorptions mostly of weakly bound ones, near 200 K. The 55 free-energy barriers to desorption from metals were 22% off, mostly too high, which passes, but is no better than guessing one value for all (rev-vdW-DF2 was 30% off, mostly too low, and misses). Without Au and Ag r²SCAN+rVV10's error is 32%, which would miss. The 31 on bare oxides and graphite were 18% off, which passes (rev-vdW-DF2 was 29% off, and misses). The 20 prefactors of desorption were 1.5 decades off, mostly too high, which only just passes, but is no better than guessing one value for all. The 16 free-energy barriers to a first reaction on metals were 26% off, mostly too low, which misses (rev-vdW-DF2 was 26% off, mostly too low, and misses). The 14 free-energy barriers to a layer's decomposition on metals were 51% off, mostly too high, which misses, and is no better than guessing one value for all (rev-vdW-DF2 was 50% off, and misses). The worst was four times too high, in a perfect layer that left its fragments no free site, and 3 more layers gave no value. The 10 chances that a precursor reacts at a collision were 4.2 decades off, too high in 8, which misses, and is no better than guessing one value for all (rev-vdW-DF2 was 4.0 decades off, too high in 8, and misses). About half of those references are our estimates from the dose that saturates a face, whereas the calculation is for its best site. The 12 chances that H₂ or CH₄ reacts at a collision with a metal were 1.6 decades off, too high in 12, which passes (rev-vdW-DF2 was 1.0 decades off, too high in 10, and passes). The 43 full layers' densities were 27% off, which misses. On metals the outcome was right for 42 of 43 molecules that react on heating, and 18 of 27 that leave whole, which misses. Another 5 of its slowest cases hadn't ended. No rate was checked for a precursor of Mo, Ru or Hf, on a native oxide, or for any precursor on a layer. The SiO₂ slab isn't in its lowest form. The values here count from the slab as it was prepared, unless they say otherwise.", "definitions": "Energies are electronic ones, in eV, with no zero-point term. A binding energy, a top and a reaction energy count from the surface and the molecule apart, and are negative where they lie lower. A reaction's top is its highest saddle, or what stands in for one, and its products may lie higher still. Its barrier is that top above the whole molecule's bound state, as it's given. No barrier was searched between that state and the gas or a path's start, so the desorption barrier is taken as the binding's size. A reaction's values are those of the site where its path was followed, and its product may lie lower at another. A table of the fastest reaction's rates takes each method's own fastest at each temperature. But on a layer each reaction's way in from the gas was followed too, and gives the top where it's the harder step. A layer's loss counts from the intact layer, with any co-reactant apart. It's that of one of the better-held molecules, so a weaker one may go sooner, and the last ones later. A method that has no value for it is given r²SCAN+rVV10's in the fates. Those and the uptakes are a freshly dosed layer's, before any co-reactant. A star marks what is bound to the surface, and ·H a molecule or ligand that has taken up a hydrogen.", "rates": {"about": "Rates are by transition-state theory, from each named method's energies on r²SCAN+rVV10's structures, with a value for each temperature. The spread is the range of the methods' logarithms. rev-vdW-DF2 and optB88-vdW are close kin, so their agreement shows little. Gases are ideal, with their translation, rigid rotation, symmetry number and spin. Calculated vibrations are r²SCAN+rVV10's harmonic ones, of the whole molecule and of the surface's light atoms that it engages. A small imaginary one counts as real, and any under 50 cm⁻¹ is raised to that. Estimated vibrations come from a rule of ours, which turns a gas's rigid motions into soft vibrations and is fitted to calculated ones, so their prefactors are only typical ones. On 919 calculated states, most of them outside that fit, it misses the free energy's thermal part by 12% on average (about 13-fold in a rate at 280 °C), and by far more with bulky ligands, so it's shifted to match a like calculated state where there is one. For a bulky precursor that is bonded or reacting on an insulator's layer, that shift instead comes from fits of ours to how tightly its structure is held, made on about 4,000 calculated states. With each face left out in turn, they miss those states' thermal part by 5% on average (about threefold in a rate at 250 °C). They're less sure in the most crowded states, and at a top that is no saddle. Every site is taken to cover 0.2 nm², to match the calculated one, to ignore its neighbours and to trap each molecule that strikes it while it's empty. Desorption follows from that by detailed balance. “At once” marks a constant over kT/h, about 10¹³ s⁻¹, where this theory fails and no spread is given. A reaction's rate is how fast an unreacted site is converted for good, if that were its only reaction. A product can fall back until its by-product leaves, or until a further step uses it up, which is assumed to take a second. Only the time that a site spends unreacted is counted, so a rate can exceed that step's. A layer's group that leaves as a molecule counts as lost only once it's in the gas. An H atom that splits off an arriving molecule on a metal is assumed not to return. The rate includes the wait for a molecule, so it can't exceed the collisions, and methods that all reach that limit may still differ on the barrier. Tunnelling, other conformers and a weakly bound molecule's free gliding are left out, so the spread isn't the whole error. These are single steps on an ideal face, and not rates of growth.", "celsius": [150, 250, 350], "pressures_Pa": {"precursor": 10, "inhibitor": 100, "co-reactant": 100}}, "surfaces": {"TiN(100)": {"is": "bare TiN(100)", "work_function_eV": {"r²SCAN+rVV10": 2.79}}, "SiO₂": {"is": "amorphous SiO₂ with 4.1 OH per nm²", "note": "This is one patch of 1.5 nm² of one glass, whose sites differ from each other and from other patches'. It has strained small rings, and hollows about 5 Å deep.", "slab's_band_edges_from_the_vacuum_eV": {"r²SCAN+rVV10": {"highest_filled": -8.15, "lowest_empty": -1.93}, "HSE06-D3(BJ)": {"highest_filled": -9.09, "lowest_empty": -1.75}}}}, "precursor_on_the_clean_surfaces": {"TiN(100)": {"cell": "1.16 nm², 104 atoms before the gas, 3×3 k-points and 540 eV", "whole_molecule": {"held_by": "2 bonds between its C and the face's Ti and 4 bonds between its O and the face's Ti", "shortest_distances_Å": {"its C to the face's Ti": 2.12, "its O to the face's Ti": 2.11}, "its_most_stretched_bond": "Mo–C, by 9%", "bader_charge_of_the_bound_molecule_e": -1.31, "binding_energy_eV": {"r²SCAN+rVV10": -1.66, "rev-vdW-DF2": -1.1, "optB88-vdW": -1.33, "spread": "0.56 eV (34%)"}, "vibrations": "calculated", "desorption": {"log10_prefactor_per_second_at_250_C": 19.5, "log10_rate_constant_per_second": {"r²SCAN+rVV10": [0.3, 4.0, 6.5], "rev-vdW-DF2": [7.0, 9.4, 11.0], "optB88-vdW": [4.2, 7.2, 9.1], "spread": [6.7, 5.4, 4.5]}}}, "fastest_reaction_by_r²SCAN+rVV10_at_250_C": {"equation": "Mo(CO)₆ → Mo(CO)₅* + CO* (one of its paths)", "doubts": ["Some of these results are doubtful; see the notes after them."], "sort": "scission of its Mo–CO bond", "lengths_at_its_top_Å": {"Mo–C, parting": 2.5}, "bader_charge_of_the_gas's_atoms_at_its_end_e": -1.59, "barrier_eV": {"r²SCAN+rVV10": 0.57, "rev-vdW-DF2": 0.53, "optB88-vdW": 0.51, "spread": "0.06 eV (11%)"}, "top_eV": {"r²SCAN+rVV10": -1.09, "rev-vdW-DF2": -0.57, "optB88-vdW": -0.82, "spread": "0.52 eV (48%)"}, "reaction_energy_eV": {"r²SCAN+rVV10": -2.49, "rev-vdW-DF2": -1.81, "optB88-vdW": -2.11, "spread": "0.68 eV (27%)"}, "vibrations": "calculated", "log10_prefactor_per_second_at_250_C": 13.7, "notes_on_the_results": {"doubts": ["Its saddle is DFT's version of a proposed path's top, and wasn't joined to the reactants and the product, so a higher one may lie on the way.", "Its reaction energy is that of a lower form of the product, to which no way was calculated."]}}, "log10_rate_of_the_fastest_reaction_per_site_per_second": {"r²SCAN+rVV10": [4.2, 4.2, 3.8], "rev-vdW-DF2": [4.1, 1.4, -1.3], "optB88-vdW": [4.2, 3.9, 1.1], "spread": [0.1, 2.8, 5.1]}, "other_reactions": [{"equation": "Mo(CO)₆ → MoC₆O₆*, with new covalent bonds", "no_result": "DFT followed it, but its top, its product or its rate was unsound, so its values are left out. As calculated it wasn't clearly faster than those that are given, though it might be."}, {"equation": "Mo(CO)₆ → Mo(CO)₅* + CO* (one of its paths)", "doubts": ["Some of these results are doubtful; see the notes after them."], "r²SCAN+rVV10": {"top_eV": -0.45, "reaction_energy_eV": -2.49}, "notes_on_the_results": {"doubts": ["Its saddle is very loose, or another motion's.", "Its reaction energy is that of a lower form of the product, to which no way was calculated."]}}]}, "SiO₂": {"cell": "1.45 nm², 101 atoms before the gas, 1×1 k-points and 540 eV", "whole_molecule": {"held_by": "2 hydrogen bonds between its O and the face's H", "shortest_distances_Å": {"its O to the face's H": 1.9}, "bader_charge_of_the_bound_molecule_e": 0.0, "binding_energy_eV": {"r²SCAN+rVV10": -0.76, "rev-vdW-DF2": -0.64, "optB88-vdW": -0.95, "HSE06-D3(BJ)": -0.89, "ωB97M-V": -0.78, "spread": "0.31 eV (41%)"}, "vibrations": "calculated", "desorption": {"log10_prefactor_per_second_at_250_C": 17.6, "log10_rate_constant_per_second": {"r²SCAN+rVV10": [9.9, 11.4, 12.3], "rev-vdW-DF2": [11.3, 12.5, "at once"], "optB88-vdW": [7.5, 9.5, 10.8], "HSE06-D3(BJ)": [8.3, 10.1, 11.3], "ωB97M-V": [9.6, 11.1, 12.2], "spread": [3.8, 3.0, null]}}}, "fastest_reaction_by_r²SCAN+rVV10_at_250_C": {"equation": "Mo(CO)₆ → Mo(CO)₅* + CO", "sort": "loss of its CO to the gas", "lengths_at_its_top_Å": {"Mo–C, parting": 3.02, "Mo–O, forming": 2.88}, "barrier_eV": {"r²SCAN+rVV10": 1.13, "rev-vdW-DF2": 1.16, "optB88-vdW": 1.09, "HSE06-D3(BJ)": 1.14, "ωB97M-V": 0.99, "spread": "0.17 eV (15%)"}, "top_eV": {"r²SCAN+rVV10": 0.37, "rev-vdW-DF2": 0.52, "optB88-vdW": 0.14, "HSE06-D3(BJ)": 0.25, "ωB97M-V": 0.22, "spread": "0.38 eV (103%)"}, "reaction_energy_with_the_by_product_in_the_gas_eV": {"r²SCAN+rVV10": 0.25, "rev-vdW-DF2": 0.41, "optB88-vdW": 0.06, "HSE06-D3(BJ)": 0.16, "ωB97M-V": 0.05, "spread": "0.36 eV (144%)"}, "desorption_barrier_of_the_by_product_eV": {"r²SCAN+rVV10": 0.11, "rev-vdW-DF2": 0.09, "optB88-vdW": 0.14, "HSE06-D3(BJ)": 0.12, "ωB97M-V": 0.11, "spread": "0.05 eV (45%)"}, "vibrations": "calculated", "log10_prefactor_per_second_at_250_C": 13.3}, "log10_rate_of_the_fastest_reaction_per_site_per_second": {"r²SCAN+rVV10": [-5.7, -4.7, -4.0], "rev-vdW-DF2": [-7.4, -6.1, -5.2], "optB88-vdW": [-2.9, -2.5, -2.1], "HSE06-D3(BJ)": [-4.2, -3.5, -3.0], "ωB97M-V": [-3.8, -3.2, -2.7], "spread": [4.5, 3.6, 3.1]}}}, "inhibitor_on_the_clean_surfaces": {"TiN(100)": {"cell": "1.16 nm², 104 atoms before the gas, 3×3 k-points and 510 eV", "doubts": ["Some of these results are doubtful; see the notes after them."], "whole_molecule": {"held_by": "1 bond between its N and the face's Ti", "shortest_distances_Å": {"its N to the face's Ti": 2.55}, "its_most_stretched_bond": "Si–N, by 3%", "bader_charge_of_the_bound_molecule_e": -0.1, "binding_energy_eV": {"r²SCAN+rVV10": -1.53, "rev-vdW-DF2": -1.24, "optB88-vdW": -1.51, "spread": "0.29 eV (19%)"}, "vibrations": "calculated", "desorption": {"log10_prefactor_per_second_at_250_C": 20.5, "log10_rate_constant_per_second": {"r²SCAN+rVV10": [3.2, 6.5, 8.7], "rev-vdW-DF2": [6.7, 9.3, 11.1], "optB88-vdW": [3.5, 6.7, 8.9], "spread": [3.5, 2.8, 2.4]}}}, "fastest_reaction_by_r²SCAN+rVV10_at_250_C": {"equation": "SiMe₂(nBu)(NMe₂) → C₈H₂₀NSi* + H*, by C–H scission, on the face's metal atoms", "doubts": ["Some of these results are doubtful; see the notes after them."], "sort": "scission of one of its C–H bonds on the face's metal atoms", "lengths_at_its_top_Å": {"C–H, parting": 1.67}, "bader_charge_of_the_gas's_atoms_at_its_end_e": -1.13, "barrier_eV": {"r²SCAN+rVV10": 1.52, "rev-vdW-DF2": 1.53, "optB88-vdW": 1.55, "spread": "0.03 eV (2%)"}, "top_eV": {"r²SCAN+rVV10": -0.01, "rev-vdW-DF2": 0.29, "optB88-vdW": 0.04, "spread": "0.30 eV"}, "reaction_energy_eV": {"r²SCAN+rVV10": -1.37, "rev-vdW-DF2": -0.84, "optB88-vdW": -1.2, "spread": "0.53 eV (39%)"}, "vibrations": "calculated", "log10_prefactor_per_second_at_250_C": 12.3, "notes_on_the_results": {"doubts": ["On its path the molecule comes near its periodic image, so the values include that contact."]}}, "log10_rate_of_the_fastest_reaction_per_site_per_second": {"rev-vdW-DF2": [-5.5, -5.0, -4.7], "optB88-vdW": [-4.3, -2.6, -2.7]}, "other_reactions": [{"equation": "SiMe₂(nBu)(NMe₂) → C₈H₂₀NSi* + H*, by C–H scission, with the H going to the face's N", "doubts": ["Some of these results are doubtful; see the notes after them."], "r²SCAN+rVV10": {"top_eV": -0.36, "reaction_energy_eV": -0.71}, "notes_on_the_results": {"doubts": ["At 250 °C its product mostly falls back.", "On its path the molecule comes near its periodic image, so the values include that contact."]}}, {"equation": "SiMe₂(nBu)(NMe₂) → SiMe₂(nBu)* + NMe₂*", "doubts": ["Some of these results are doubtful; see the notes after them."], "r²SCAN+rVV10": {"top_eV": -0.2, "reaction_energy_eV": -0.62}, "notes_on_the_results": {"doubts": ["At 250 °C its product mostly falls back.", "On its path the molecule comes near its periodic image, so the values include that contact.", "Its reaction energy is that of a lower form of the product, to which no way was calculated."]}}], "notes_on_the_results": {"doubts": ["The bound molecule comes within 2.4 Å of its periodic image, so its energy includes that contact."]}}, "SiO₂": {"cell": "1.45 nm², 101 atoms before the gas, 1×1 k-points and 540 eV", "whole_molecule": {"held_by": "1 hydrogen bond between its N and the face's H", "shortest_distances_Å": {"its N to the face's H": 1.46}, "its_most_stretched_bond": "Si–N, by 4%", "bader_charge_of_the_bound_molecule_e": 0.16, "binding_energy_eV": {"r²SCAN+rVV10": -1.21, "rev-vdW-DF2": -1.17, "optB88-vdW": -1.47, "HSE06-D3(BJ)": -1.28, "ωB97M-V": -1.17, "spread": "0.30 eV (25%)"}, "vibrations": "calculated", "desorption": {"log10_prefactor_per_second_at_250_C": 19.7, "log10_rate_constant_per_second": {"r²SCAN+rVV10": [6.0, 8.6, 10.4], "rev-vdW-DF2": [6.5, 9.0, 10.7], "optB88-vdW": [2.8, 6.1, 8.2], "HSE06-D3(BJ)": [5.1, 7.9, 9.8], "ωB97M-V": [6.4, 9.0, 10.7], "spread": [3.7, 2.9, 2.5]}}}, "fastest_reaction_by_r²SCAN+rVV10_at_250_C": {"equation": "O–H* + SiMe₂(nBu)(NMe₂) → O–SiMe₂(nBu)* + HNMe₂", "sort": "exchange of its NMe₂ with the face's O–H", "lengths_at_its_top_Å": {"O–H, parting": 1.63, "H–N, forming": 1.02, "Si–O, forming": 1.86}, "barrier_eV": {"r²SCAN+rVV10": 0.55, "rev-vdW-DF2": 0.6, "optB88-vdW": 0.61, "HSE06-D3(BJ)": 0.63, "ωB97M-V": 0.49, "spread": "0.14 eV (25%)"}, "top_eV": {"r²SCAN+rVV10": -0.66, "rev-vdW-DF2": -0.57, "optB88-vdW": -0.87, "HSE06-D3(BJ)": -0.65, "ωB97M-V": -0.68, "spread": "0.30 eV (45%)"}, "reaction_energy_with_the_by_product_in_the_gas_eV": {"r²SCAN+rVV10": -1.2, "rev-vdW-DF2": -1.11, "optB88-vdW": -1.33, "HSE06-D3(BJ)": -1.29, "ωB97M-V": -1.23, "spread": "0.22 eV (18%)"}, "desorption_barrier_of_the_by_product_eV": {"r²SCAN+rVV10": 0.33, "rev-vdW-DF2": 0.29, "optB88-vdW": 0.4, "HSE06-D3(BJ)": 0.33, "ωB97M-V": 0.34, "spread": "0.11 eV (33%)"}, "vibrations": "calculated", "log10_prefactor_per_second_at_250_C": 11.9}, "log10_rate_of_the_fastest_reaction_per_site_per_second": {"r²SCAN+rVV10": [2.2, 1.4], "rev-vdW-DF2": [2.2, 1.3, 0.6], "optB88-vdW": [3.4, 4.1, 3.1], "HSE06-D3(BJ)": [2.9, 2.1, 1.4], "ωB97M-V": [3.6, 2.4, 1.6]}, "other_reactions": [{"equation": "SiMe₂(nBu)(NMe₂) → SiC₈H₂₁N(H)*, with what it took from the face in brackets", "doubts": ["Some of these results are doubtful; see the notes after them."], "r²SCAN+rVV10": {"top_eV": -0.83, "reaction_energy_eV": -1.52}, "notes_on_the_results": {"doubts": ["At 250 °C its product mostly falls back.", "Its saddle is very loose, or another motion's."]}}]}}, "inhibitor_layers": {"TiN(100)": {"form": "a layer of SiC₈H₂₀N from SiMe₂(nBu)(NMe₂), held by C–Ti and N–Ti bonds (SiMe₂(nBu)(NMe₂) → SiC₈H₂₀N* + ½ H₂)", "molecules_in_the_cell": 3, "molecules_per_nm2": 1.7, "height_Å": 6.1, "bonds_to_the_face": {"C–Ti": {"for_each_molecule": 1.0, "mean_Å": 2.22}, "N–Ti": {"for_each_molecule": 1.0, "mean_Å": 2.45}}, "share_of_the_face_hidden_from_above": 0.88, "widest_opening_from_above_Å": 2.2, "widest_opening_with_one_missing_Å": 6.0, "energy_of_adding_the_first_eV": {"r²SCAN+rVV10": -1.32, "rev-vdW-DF2": -0.94, "optB88-vdW": -1.22, "spread": "0.38 eV (29%)"}, "notes_on_the_results": {"doubts": ["By r²SCAN+rVV10 this form wouldn't be taken up in 100 s at 100 Pa and then stay for a second, between 100 and 300 °C, so the layer may not form."]}}, "SiO₂": {"form": "a layer of SiC₆H₁₅ from SiMe₂(nBu)(NMe₂), held by Si–O bonds, in place of some of the face's H (SiMe₂(nBu)(NMe₂) + H* → SiC₆H₁₅* + C₂H₇N)", "molecules_in_the_cell": 3, "molecules_per_nm2": 2.1, "height_Å": 4.3, "bonds_to_the_face": {"Si–O": {"for_each_molecule": 1.0, "mean_Å": 1.68}}, "share_of_the_face_hidden_from_above": 0.86, "widest_opening_from_above_Å": 1.8, "widest_opening_with_one_missing_Å": 5.6, "face's_protons_left_in_the_cell": {"O–H": 3}, "energy_of_adding_the_first_eV": {"r²SCAN+rVV10": -1.31, "rev-vdW-DF2": -1.19, "optB88-vdW": -1.46, "HSE06-D3(BJ)": -1.39, "ωB97M-V": -1.35, "spread": "0.27 eV (21%)"}, "loss_by_heat": {"equation": "C₆H₁₅OSi* + H* → C₆H₁₆OSi", "doubts": ["Some of these results are doubtful; see the notes after them."], "top_eV": {"r²SCAN+rVV10": 2.04, "rev-vdW-DF2": 1.84, "optB88-vdW": 1.91, "HSE06-D3(BJ)": 1.98, "ωB97M-V": 2.04, "spread": "0.20 eV (10%)"}, "reaction_energy_with_the_by_product_in_the_gas_eV": {"r²SCAN+rVV10": 2.97, "rev-vdW-DF2": 2.71, "optB88-vdW": 3.21, "HSE06-D3(BJ)": 3.0, "ωB97M-V": 3.1, "spread": "0.50 eV (17%)"}, "vibrations": "calculated and estimated", "log10_rate_per_molecule_per_second": {"r²SCAN+rVV10": [-14.3, -7.8, -3.7], "rev-vdW-DF2": [-11.2, -5.3, -1.9], "optB88-vdW": [-17.1, -10.1, -5.3], "HSE06-D3(BJ)": [-14.7, -8.1, -3.7], "ωB97M-V": [-15.8, -9.0, -4.5], "spread": [5.9, 4.8, 3.4]}, "notes_on_the_results": {"doubts": ["A stretch of its way has no located saddle, and a higher one may lie there.", "Its top has no imaginary vibration among the atoms that were moved, so it's very flat, or needs more of the face to move.", "One of its bonds parts where no saddle was located, so its saddle is that of another stage."]}}, "loss_by_H₂": {"equation": "C₆H₁₅Si* + H₂ → C₆H₁₆Si + H*", "top_eV": {"r²SCAN+rVV10": 2.49, "rev-vdW-DF2": 2.4, "optB88-vdW": 2.44, "HSE06-D3(BJ)": 2.49, "ωB97M-V": 2.62, "spread": "0.22 eV (9%)"}, "reaction_energy_with_the_by_product_in_the_gas_eV": {"r²SCAN+rVV10": 1.74, "rev-vdW-DF2": 1.66, "optB88-vdW": 2.01, "HSE06-D3(BJ)": 1.72, "ωB97M-V": 1.81, "spread": "0.35 eV (20%)"}, "vibrations": "calculated", "log10_rate_per_molecule_per_second": {"r²SCAN+rVV10": [-27.4, -21.5, -17.6], "rev-vdW-DF2": [-26.2, -20.6, -16.8], "optB88-vdW": [-26.7, -21.0, -17.1], "HSE06-D3(BJ)": [-27.3, -21.5, -17.5], "ωB97M-V": [-28.8, -22.7, -18.5], "spread": [2.6, 2.1, 1.7]}}}}, "precursor_on_a_full_layer": {"TiN(100)": "It wasn't calculated, since this layer isn't shown to stay at any of these temperatures, by any of the methods.", "SiO₂": {"cell": "1.45 nm², with 164 atoms in the slab and its layer, 1×1 k-points and a cutoff of 540 eV", "not_searched": ["No attack on the inhibitor was searched, since none of the usual sorts suits it and this precursor."], "whole_molecule": {"held_by": "no bond or hydrogen bond, going by distances", "shortest_distances_Å": {"its C to an inhibitor's H": 2.61}, "height_of_its_Mo_above_the_undisturbed_layer's_highest_heavy_atom_Å": 0.2, "bader_charge_of_the_bound_molecule_e": -0.02, "binding_energy_eV": {"r²SCAN+rVV10": -0.46, "rev-vdW-DF2": -0.39, "optB88-vdW": -0.61, "HSE06-D3(BJ)": -0.52, "ωB97M-V": -0.49, "spread": "0.22 eV (48%)"}, "vibrations": "estimated", "desorption": {"log10_rate_constant_per_second": {"r²SCAN+rVV10": [12.2, "at once", "at once"], "rev-vdW-DF2": ["at once", "at once", "at once"], "optB88-vdW": [10.5, 11.6, 12.4], "HSE06-D3(BJ)": [11.6, 12.6, "at once"], "ωB97M-V": [12.0, 12.8, "at once"]}}}, "fastest_reaction_by_r²SCAN+rVV10_at_250_C": {"equation": "Mo(CO)₆ → Mo(CO)₅* + CO", "doubts": ["Its by-product was started where a simple model of dispersion holds it well, so it may bind more strongly elsewhere on the surface."], "sort": "loss of its CO to the gas", "lengths_at_its_top_Å": {"Mo–C, parting": 3.4, "Mo–O, forming": 3.47}, "barrier_eV": {"r²SCAN+rVV10": 1.68, "rev-vdW-DF2": 1.78, "optB88-vdW": 1.63, "HSE06-D3(BJ)": 1.69, "ωB97M-V": 1.48, "spread": "0.30 eV (18%)"}, "top_eV": {"r²SCAN+rVV10": 1.22, "rev-vdW-DF2": 1.39, "optB88-vdW": 1.02, "HSE06-D3(BJ)": 1.18, "ωB97M-V": 1.0, "spread": "0.39 eV (32%)"}, "reaction_energy_with_the_by_product_in_the_gas_eV": {"r²SCAN+rVV10": 0.9, "rev-vdW-DF2": 1.08, "optB88-vdW": 0.77, "HSE06-D3(BJ)": 0.9, "ωB97M-V": 0.69, "spread": "0.39 eV (43%)"}, "desorption_barrier_of_the_by_product_eV": {"r²SCAN+rVV10": 0.18, "rev-vdW-DF2": 0.17, "optB88-vdW": 0.22, "HSE06-D3(BJ)": 0.22, "ωB97M-V": 0.16, "spread": "0.06 eV (33%)"}, "vibrations": "estimated", "log10_prefactor_per_second_at_250_C": 12.4}, "log10_rate_of_the_fastest_reaction_per_site_per_second": {"r²SCAN+rVV10": [-15.3, -12.4, -10.4], "rev-vdW-DF2": [-17.4, -14.1, -11.9], "optB88-vdW": [-13.0, -10.5, -8.8], "HSE06-D3(BJ)": [-14.9, -12.1, -10.1], "ωB97M-V": [-12.7, -10.3, -8.7], "spread": [4.7, 3.8, 3.2]}}}, "precursor_on_a_layer_with_one_molecule_missing": {"TiN(100)": "It wasn't calculated, since this layer isn't shown to stay at any of these temperatures, by any of the methods.", "SiO₂": {"cell": "1.45 nm², with 143 atoms in the slab and its layer, 1×1 k-points and a cutoff of 540 eV", "not_searched": ["No attack on the inhibitor was searched, since none of the usual sorts suits it and this precursor."], "whole_molecule": {"held_by": "no bond or hydrogen bond, going by distances", "shortest_distances_Å": {"its O to an inhibitor's H": 2.49}, "height_of_its_Mo_above_the_undisturbed_layer's_highest_heavy_atom_Å": -1.3, "bader_charge_of_the_bound_molecule_e": -0.03, "binding_energy_eV": {"r²SCAN+rVV10": -0.59, "rev-vdW-DF2": -0.47, "optB88-vdW": -0.76, "HSE06-D3(BJ)": -0.64, "ωB97M-V": -0.6, "spread": "0.29 eV (49%)"}, "vibrations": "estimated", "desorption": {"log10_prefactor_per_second_at_250_C": 16.4, "log10_rate_constant_per_second": {"r²SCAN+rVV10": [10.7, 11.8, 12.6], "rev-vdW-DF2": [12.2, 13.0, "at once"], "optB88-vdW": [8.7, 10.2, 11.2], "HSE06-D3(BJ)": [10.1, 11.4, 12.2], "ωB97M-V": [10.6, 11.8, 12.5], "spread": [3.5, 2.8, null]}}}, "fastest_reaction_by_r²SCAN+rVV10_at_250_C": {"equation": "Mo(CO)₆ → Mo(CO)₅* + CO", "sort": "loss of its CO to the gas", "lengths_at_its_top_Å": {"Mo–C, parting": 2.92, "Mo–O, forming": 2.74}, "barrier_eV": {"r²SCAN+rVV10": 1.36, "rev-vdW-DF2": 1.4, "optB88-vdW": 1.31, "HSE06-D3(BJ)": 1.37, "ωB97M-V": 1.29, "spread": "0.11 eV (8%)"}, "top_eV": {"r²SCAN+rVV10": 0.77, "rev-vdW-DF2": 0.93, "optB88-vdW": 0.55, "HSE06-D3(BJ)": 0.73, "ωB97M-V": 0.69, "spread": "0.38 eV (49%)"}, "reaction_energy_with_the_by_product_in_the_gas_eV": {"r²SCAN+rVV10": 0.6, "rev-vdW-DF2": 0.77, "optB88-vdW": 0.45, "HSE06-D3(BJ)": 0.54, "ωB97M-V": 0.43, "spread": "0.34 eV (57%)"}, "desorption_barrier_of_the_by_product_eV": {"r²SCAN+rVV10": 0.21, "rev-vdW-DF2": 0.2, "optB88-vdW": 0.29, "HSE06-D3(BJ)": 0.22, "ωB97M-V": 0.22, "spread": "0.09 eV (43%)"}, "vibrations": "calculated and estimated", "log10_prefactor_per_second_at_250_C": 12.3}, "log10_rate_of_the_fastest_reaction_per_site_per_second": {"r²SCAN+rVV10": [-10.3, -8.4, -7.0], "rev-vdW-DF2": [-12.2, -9.9, -8.3], "optB88-vdW": [-7.6, -6.2, -5.2], "HSE06-D3(BJ)": [-9.8, -7.9, -6.7], "ωB97M-V": [-9.3, -7.6, -6.4], "spread": [4.6, 3.7, 3.1]}}}, "comparison": {"about": "These are calculated steps on ideal slabs, and no forecast of whether or where a film grows, even where the methods agree. A rule that we built on such steps called 22 of 50 published cases of selective deposition rightly (44%), where always saying “no selectivity” gets 25. What follows comes from the same states as the rates above. The precursor's uptake is how often an empty site gains it for at least a second. Where the bound molecule stays that long, every collision is assumed to count, less any that a calculated saddle before that state turns back. Otherwise it's the collisions times the chance of its likeliest reaction that leaves its central atom there. It has a range where a product can fall back or carry that atom off, or where the whole molecule, if it ignored its neighbours, would fill most sites but leaves within a second, as the further step that uses that state up takes a second or no time. Where r²SCAN+rVV10 has a by-product leave within that second, its calculated exit is the further step, and gives no range. By our own criterion the inhibitor stays where a lone molecule takes the layer's form within 100 s at 100 Pa, and then can't return to the gas within a second. A form that loses an H to a metal, or an acidic one to a bare metallic nitride's N or a metal's adsorbed O (whose hop to the metal is assumed), stays instead unless it's over 0.2 eV uphill in free energy, with that H adsorbed or gone as H₂ at 0.1 Pa, and always where we lack the H's energy. The layer is then taken to be complete, unless heat removes one of its molecules, or takes one over the top of a scission on a metal (other than a β hydrogen's), within a second, which may only thin it, and the precursor then has no rate. Nor has it where a form that wouldn't last crosses such a top, or loses one of two fragments other than H, sooner than it returns to the gas. Otherwise, where no form stays the surface is taken to be clean, though a few molecules may still break there, and where only another form does, whose layer wasn't calculated, the precursor has no rate. A layer is full by our own cut-off on what a further molecule gains, and a missing molecule's site is as it was before the inhibitor came. Further bonds, cross-links and reactions of a molecule's leftover ligands are left out, and only a few sorts of loss were searched. A form that has given off a by-product is assumed not to return, though on a hydroxylated oxide it might, by taking a neighbouring OH's proton.", "the_inhibitor's_fate": {"TiN(100)": {"rev-vdW-DF2": ["reacts too slowly to stay", "reacts too slowly to stay", "reacts too slowly to stay"], "optB88-vdW": ["reacts too slowly to stay", "reacts too slowly to stay", "reacts too slowly to stay"]}, "SiO₂": {"r²SCAN+rVV10": ["stays", "stays", "stays"], "rev-vdW-DF2": ["stays", "stays", "stays"], "optB88-vdW": ["stays", "stays", "stays"], "HSE06-D3(BJ)": ["stays", "stays", "stays"], "ωB97M-V": ["stays", "stays", "stays"]}}, "log10_of_the_precursor's_uptake_on_TiN(100)_over_that_on_SiO₂": {"without the inhibitor": {"r²SCAN+rVV10": [9.9, 8.8, 7.8], "rev-vdW-DF2": [11.5, "7.5 to 9.5", "3.9 to 7.8"], "optB88-vdW": [7.1, 6.4, "3.2 to 6.1"], "spread": [4.4, 3.1, 4.6]}}, "at_250_C": {"the inhibitor": "By r²SCAN+rVV10, on TiN(100) the inhibitor reacts too slowly to stay, and on SiO₂ it stays. On TiN(100) the inhibitor would react in about 10^2.2 s, so a longer dose or a slightly lower barrier would leave some of it. On SiO₂ one more molecule would still lower the free energy, by about 0.7 eV, so a real layer may be denser, and may block better.", "without the inhibitor": "By r²SCAN+rVV10, on TiN(100) the precursor is taken up by reacting (Mo(CO)₆ → Mo(CO)₅* + CO* (one of its paths)), at about 10^4 s⁻¹. On TiN(100) part of that reaction's way has no calculated top, so the rate may be too high. On SiO₂ the precursor is taken up by reacting (Mo(CO)₆ → Mo(CO)₅* + CO), at about 10^-5 s⁻¹. Its calculated uptake is at least tenfold faster on TiN(100) by all 3 methods."}}, "run_times": {"about": "Measured hours of all the calculations that this pair draws on, most of which other records share. A card is a GPU.", "programs": ["dft", "dft", "PET-MAD-S 1.6.0", "simple-dftd3 1.7"], "r²SCAN+rVV10": {"core_hours": 2223.57}, "rev-vdW-DF2": {"core_hours": 100.72}, "optB88-vdW": {"core_hours": 126.23}, "HSE06-D3(BJ)": {"core_hours": 74.0, "card_hours": 0.05}, "ωB97M-V": {"core_hours": 183.98, "card_hours": 0.12}, "searches, and other runs": {"core_hours": 453.65, "card_hours": 0.19}}}